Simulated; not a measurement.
{"formula": "Sr2TiO3F2", "space_group": "P4/nmm", "property": "point defect", "of": {"defect": "N on O's site", "site": ["O", "4f", 0.75, 0.25, 0.2948]}, "method": {"name": "r²SCAN supercell at one k-point, searched from several starting structures in PBEsol, relaxed in VASP, given its energies by single points in our DFT code, corrected for its size, and set against HSE06's band edges", "program": "VASP 6.6.1 for the supercells' structures, with our DFT code for their energies, our DFT code for the band edges and the permittivity, and pydefect 0.10.1 for the correction", "known_error": "Twenty-four acceptors' levels were 0.26 eV from measured ones on average, and mostly too deep; formation energies were 0.5 eV off for Schottky and Frenkel pairs, nearly all in halides, and a like calculation of neutral oxygen vacancies was 0.8 eV off. All those tests but the oxygen vacancies' had VASP's energies for the supercells, and not our DFT code's. The cells weren't relaxed again in our DFT code, which would usually change the energies only slightly. A capture's relaxation and emission peak are more sensitive to that."}, "notes": ["Charges from +1 to −1 were calculated, in a supercell of 128 atoms whose images lie 10.7 Å apart. There, at one mean-value k-point, away from Γ, VASP relaxed nine defect structures with PBEsol, and then, with r²SCAN, the best at each charge that the defect held. A relaxation stops, often at its first step in the second functional, once it is predicted to gain under 4 meV more in the first or 8 meV in the second, and that gain is counted. One that runs out of steps may have up to 50 meV left. The size correction (after Kumagai and Oba) uses a static permittivity of 10 to 22 by axis. Of two sites it is on the one that is lowest at a charge of −1, by 0.05 eV in PBEsol. Its other charges were started only there, and on another site its levels may differ.", "Only the nearest neighbours are listed, so longer bonds may be left out. In such a compound of Ti, HSE06's gap may be too wide as well as too narrow, and the levels' depths err with it. The edges' error also passes into the formation energies of charged states, and of those with a shallow or localised carrier.", "The remaining notes are on the crystal's structure and ground state.", "The gap in r²SCAN is typically 20 to 30% too narrow, by our tests."], "caution": "Some of these results are doubtful; see the notes after them.", "structure": {"origin_choice": 2, "cell": {"a": 3.778, "c": 15.694}, "sites": [["Sr", "2c", 0.25, 0.25, 0.0967], ["Sr", "2c", 0.25, 0.25, 0.3966], ["Ti", "2c", 0.25, 0.25, 0.7372], ["O", "2c", 0.25, 0.25, 0.8484], ["O", "4f", 0.75, 0.25, 0.2948], ["F", "2a", 0.75, 0.25, 0], ["F", "2c", 0.25, 0.25, 0.5566]], "relaxed_in": "r²SCAN", "starting_structure": "a calculated one from the Materials Cloud three-dimensional crystals database, as copied in the data set Massive Atomic Diversity"}, "values": {"host_band_gap_eV": 3.96, "stable_charges": [0, -1], "further_charges_may_be_stable": true, "transition_levels": [{"charges": "0/-1", "above_valence_band_eV": 1.86, "below_conduction_band_eV": 2.1}], "formation_energy_with_fermi_level_at_valence_band_top_eV": {"0": 1.99, "-1": 3.85}, "formation_energy_with_fermi_level_in_mid_gap_eV": 1.87, "growth_for_these_energies": {"favours_the_defect": "most", "chemical_potentials_from_elements_at_0_K_eV": {"N": -1.03, "O": -4.1}, "in_equilibrium_with": ["the phases into which the crystal would decompose, in its place", "N₂ gas at 1000 K and 1 bar", "solid SrTiO₃ from the Materials Project", "solid TiN from the Materials Project", "solid Sr₄Ti₃O₁₀ from the Materials Project"]}, "unpaired_electrons": {"0": 1, "-1": 0}, "capture_of_a_carrier": {"charge_before": 0, "captures": "electron", "zero_phonon_line_eV": 2.1, "relaxation_energy_eV": 1.26, "mean_phonon_energy_meV": 63, "huang_rhys_factor": 19.9, "classical_barrier_to_nonradiative_capture_eV": 0.14, "emission_peak_if_radiative_eV": 0.85, "emission_width_at_300_K_eV": 0.72}}, "ground_state": {"method": "r²SCAN", "program": "our DFT code", "energy_above_hull_meV_per_atom": 75, "magnetic_order": "none"}, "notes_on_the_results": {"notes": ["Aligned by the mean electrostatic potential, HSE06's valence-band top lies 0.73 eV below r²SCAN's, and its conduction-band bottom 0.52 eV above r²SCAN's, whose gap is 2.70 eV with the supercell's settings. Unless it is said below, a deep level stays put while those edges move, so its depth changes by that edge's shift.", "The formation energies and levels are from single points in our DFT code with r²SCAN, at the same k-point, on the structures that VASP relaxed: the perfect cell's and the defect's at charges of +1, 0 and −1. The elements' energies are our DFT code's too, as the chemical potentials are. The structures, the spins, the orbitals that decide which states count and the relaxation that follows a capture are VASP's. So are r²SCAN's own gap and band edges above.", "At a charge of −1, it has 2 Ti at 1.89 Å and 2 Sr at 2.52 Å, where O had 2 Ti at 1.95 Å and 2 Sr at 2.47 Å. At a charge of 0, with one unpaired electron and 62% of the atoms' spin on one N, it has 2 Ti at 2.00 Å and 2 Sr at 2.59 Å, where O had 2 Ti at 1.95 Å and 2 Sr at 2.47 Å. At a charge of +1, it has 2 Ti at 2.02 Å and 2 Sr at 2.67 Å, where O had 2 Ti at 1.95 Å and 2 Sr at 2.47 Å.", "These energies put the crystal 75 meV per atom above its competing phases of other formulas, so it is taken as level with them, which narrows the chemical potentials' range or fixes them.", "At a charge of 0 the defect can capture an electron from the conduction-band bottom, which frees 2.10 eV. The atoms then move, by 2.5 amu^½ Å in mass-weighted distance, and give 1.26 eV to phonons, so the emission peaks at 0.85 eV. Of that relaxation, 0.38 eV is the correction for the cell's size, mostly for the ions' polarisation beyond it. The motion and its forces are only those within the cell. By the forces that set off that motion, the phonons' mean energy is 63 meV, and so the Huang–Rhys factor is 20. That makes the band 0.66 eV wide at half its height in the cold, and 0.72 eV at 300 K. The two states' parabolas cross 0.14 eV up, which is the classical barrier to capture without light. Any error in HSE06's gap passes into these energies. Stiff modes rule the phonons' mean energy, so the Huang–Rhys factor is a lower bound. In our tests in GaN, this method's emission peaks were 0.15 to 0.9 eV too low.", "At a charge of +1, but for the move of the valence-band top to HSE06's, holes are bound hardly more deeply than in the perfect crystal, if at all, and may lie on the host. So that charge isn't counted. Whether a charge more positive than 0 is stable isn't known, since that turns on an energy that this method can't give.", "These numbers aren't settled, and are only for information. With the Fermi level at the valence-band top, the formation energy came out at 1.64 eV at a charge of +1. Counted from the valence-band top, the runs put the level (+1/0) at 0.35 eV.", "F₂, N₂ and O₂ are taken as no richer than at 1000 K and 1 bar, and all else is at 0 K. With the Fermi level less than 0.11 eV below the conduction-band bottom its energy is below zero, so it would form until it had pushed the Fermi level back. No growth is in equilibrium with so unstable a crystal. Its own atoms' chemical potentials are on average 0.07 eV higher than those that are used, and one element's may be many times that, which would shift the formation energies, but not the levels."]}, "run_times": {"this_property": ["Our DFT code, r²SCAN single point (16 atoms, 36 k-points): 7 s on 4 vCPUs (AMD EPYC).", "Our DFT code, HSE06 single point with band energies (16 atoms, 36 k-points, bands at 2 k-points): 45 s on 16 vCPUs (AMD EPYC).", "Our DFT code, r²SCAN single point with band energies (16 atoms, 98 k-points, bands at 4 k-points): 12 s on 4 vCPUs (AMD EPYC).", "Our DFT code, r²SCAN DFPT Γ-point phonons, permittivity and Born charges with their ground state (16 atoms, 36 k-points, further k-points of its own for the field's response): 26 s on 16 vCPUs (AMD EPYC).", "pydefect, finite-size charge corrections, 11 runs: 2 to 4 s each on 4 vCPUs, summing to 30 s.", "Our DFT code, r²SCAN single point, 4 runs (128 atoms, 1 k-point): from 26 s to 6.4 min (spin-polarised) on 4 vCPUs (Intel Xeon), summing to 14 min.", "Its runs, timed or not, include those on the perfect crystal, and any on an element, but not those behind its hull of competing phases."]}}